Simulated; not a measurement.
{"formula": "Ta2Mn3Ir", "space_group": "R-3m", "property": "altermagnetism and spin splitting", "method": {"name": "r²SCAN", "program": "dft", "known_error": "Its classing of a given order agreed with a second analysis for all 137 antiferromagnets in our tests, so it is as sure as the calculated order and structure."}, "notes": ["The values leave out spin–orbit coupling.", "The remaining notes are on the crystal's structure and ground state.", "A non-collinear magnetic order, of which none was calculated, may be lower.", "r²SCAN can give a metal moments that are too large, or that the real one lacks, and can choose the wrong order."], "caution": "The crystal's structure or ground state is in some doubt; see the notes after the results.", "values": {"is_altermagnet": false, "largest_spin_moment_within_a_sphere_μB": 2.94}, "structure": {"cell": {"a": 4.953, "c": 12.506}, "sites": [["Ta", "6c", 0, 0, 0.3764], ["Mn", "9d", 0.5, 0, 0.5], ["Ir", "3a", 0, 0, 0]], "relaxed_in": "r²SCAN", "starting_structure": "a calculated one, made by putting other elements into a structure from the Materials Project or the Crystallography Open Database and relaxing it with the learned potential PET-OMat"}, "ground_state": {"method": "r²SCAN", "program": "dft", "energy_above_hull_meV_per_atom": 28, "magnetic_order": "antiferromagnetic"}, "notes_on_the_results": {"notes": ["In the calculated order, spins are opposed in 2/3 of the Mn–Mn pairs at 2.48 Å. The real crystal's pattern can be another.", "It isn't an altermagnet, since a translation takes one spin's atoms to the other's, which makes the two spins' bands the same at every k-point. None of the orders that were searched is one.", "The remaining notes are on the crystal's structure and ground state.", "In its magnetic order, a distortion strains the crystal by up to 0.6% and shifts atoms by up to 0.07 Å, which is averaged out in the structure that is given."]}}